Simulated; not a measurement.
{"formula": "Ti2NbCo3", "space_group": "Imma", "property": "relaxed structure and formation energy", "method": {"name": "r²SCAN", "program": "dft", "known_error": "On magnetic metals in our tests, it missed measured formation enthalpies by 0.08 eV per atom and volumes by 2% on average. Its competing phases and elements may have used any of our builds. Put on one zero, their energies agreed within 0.13 meV per atom in nine of ten, but about one magnetic run in fifty ended in another state."}, "notes": ["A learned potential took the relaxation's first steps, and DFT finished it. No distortion of lower symmetry was looked for, except any that an order of spins or orbitals brings, so the crystal may be unstable against one.", "The hull is built from a list of measured and predicted phases of these elements, in the same method. Most of those were relaxed by a learned potential and then loosely by DFT, which in a few left the potential's cell as it was.", "In our tests the cohesive energies of 22 transition metals missed by 0.4 eV per atom on average, and a compound carries its elements' errors in proportion.", "The states at the Fermi level are averaged over about 0.1 eV.", "A label such as Ti1 counts that element's sites, in the structure's order.", "The formation energy is relative to ω-Ti (lower in r²SCAN than its usual form), bcc Nb and ferromagnetic fcc Co (lower in r²SCAN than its usual form).", "Our list of phases has no other structure of this formula, so none was compared.", "r²SCAN puts the magnetic metals Cr, Fe and Co too low in energy beside many of their compounds, so one that has been made can seem unstable, most of all where that element is among its competing phases. In our tests, the formation energies of CoSb, Co₂P, Zr₂Co, HfCo₂, FeGe, FeSi and Cr₃Si lay about 0.1 to 0.2 eV per atom above measured ones, but those of Pt's alloys with Cr or Fe (CrPt₃, FePt, FePt₃ and Fe₃Pt) lay about as far below.", "r²SCAN can give a metal moments that are too large, or that the real one lacks, and can choose the wrong order."], "values": {"formation_energy_eV_per_atom": -0.304, "energy_above_hull_meV_per_atom": 10, "cohesive_energy_eV_per_atom": 5.3, "band_gap_eV": 0.0, "states_at_fermi_level_per_eV_per_atom": 0.55, "unenhanced_sommerfeld_coefficient_mJ_per_K2_per_mol_of_atoms": 1.29, "density_g_per_cm3": 7.34, "volume_Å3_per_atom": 13.78, "magnetic_order": "ferromagnetic", "kind_of_order_is_decided_in_this_method": true, "net_moment_μB_per_formula_unit": 3.79, "dimensions_of_bonding": 3, "is_polar": false, "nearest_neighbours_Å": {"Ti–Co": 2.56, "Nb–Co": 2.64}, "neighbours": {"Ti1": "8 Co (4 at 2.58 and 4 at 2.61 Å), 4 Ti at 3.02 Å and 2 Nb at 3.03 Å", "Ti2": "8 Co (2 at 2.56, 2 at 2.61 and 4 at 2.62 Å), 2 Nb at 3.02 Å and 4 Ti (2 at 3.02 and 2 at 3.03 Å)", "Nb": "8 Co (2 at 2.64 and 6 at 2.66 Å), 2 Nb at 2.97 Å and 4 Ti (2 at 3.02 and 2 at 3.03 Å)", "Co1": "6 Ti (2 at 2.61 and 4 at 2.62 Å), 2 Nb at 2.64 Å and 6 Co (4 at 2.99 and 2 at 3.03 Å)", "Co2": "5 Ti (1 at 2.56, 2 at 2.58 and 2 at 2.61 Å), 3 Nb at 2.66 Å and 5 Co (1 at 2.89, 2 at 2.99 and 2 at 3.07 Å)"}, "lowest_mixture_of_other_formulas": [{"formula": "TiCo", "space_group": "Pm-3m", "share_of_atoms": 0.667, "formation_energy_eV_per_atom": -0.408, "structure_is_from": "the Materials Project"}, {"formula": "NbCo", "space_group": "Pm-3m", "share_of_atoms": 0.333, "formation_energy_eV_per_atom": -0.127, "structure_is_from": "the Materials Project"}], "energy_above_that_mixture_meV_per_atom": 10}, "structure": {"cell": {"a": 4.26, "b": 6.068, "c": 12.791}, "sites": [["Ti", "4e", 0, 0.25, 0.1662], ["Ti", "4e", 0, 0.25, 0.5016], ["Nb", "4e", 0, 0.25, 0.8308], ["Co", "4a", 0, 0, 0], ["Co", "8h", 0, 0.0116, 0.3362]], "relaxed_in": "r²SCAN", "before_relaxation": {"source": "a calculated one from the Alexandria database", "space_group": "Imma", "cell": {"a": 4.114, "b": 6.563, "c": 11.905}, "sites": [["Ti", "4e", 0, 0.25, 0.1588], ["Ti", "4e", 0, 0.25, 0.5203], ["Nb", "4e", 0, 0.25, 0.8219], ["Co", "4a", 0, 0, 0], ["Co", "8h", 0, 0.0394, 0.3352]]}}, "notes_on_the_results": {"notes": ["The relaxed crystal is itself among the listed phases, one from Alexandria."]}, "run_times": {"relaxation_and_ground_state": ["The learned potential PET-OMat, first guess at the structure, which DFT may not use (12 atoms): 7 s on 4 vCPUs (Intel Xeon).", "r²SCAN single point, 2 runs (12 atoms, spin-polarised): 25 s (72 k-points) and 1.9 min (192 k-points, light settings) on 4 vCPUs.", "r²SCAN relaxation, 3 runs (12 atoms, 240 k-points, spin-polarised): from 39 s (6 steps) to 2.4 min (4 steps) on 4 vCPUs, summing to 4.6 min.", "r²SCAN relaxation, 2 runs (spin-polarised, 5 steps): 50 s (24 atoms, 135 k-points) and 2.3 min (48 atoms, 81 k-points) on 16 vCPUs (AMD EPYC).", "r²SCAN single point, 22 runs: from 14 s (12 atoms, 192 k-points, light settings) to 16 min (48 atoms, 144 k-points, spin-polarised) on 4 vCPUs, summing to 42 min.", "r²SCAN single point, 4 runs (spin-polarised): from 14 s (12 atoms, 540 k-points) to 26 s (24 atoms, 96 k-points, light settings) on 16 vCPUs (AMD EPYC), summing to 74 s.", "r²SCAN single point with band energies (12 atoms, 540 k-points, bands at 210 k-points, spin-polarised): 75 s on 4 vCPUs (AMD EPYC 9R45).", "Together these used 4.5 vCPU-hours."]}}